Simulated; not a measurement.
{"formula": "CuCrV4O12", "space_group": "C2", "property": "magnetic ground state among collinear orders", "method": {"name": "r²SCAN+U (U = 1 eV on Cr and 1 eV on V)", "program": "dft", "known_error": "On oxides and halides with a U in our tests, it told rightly whether a magnet has a net moment or is an antiferromagnet in 158 of 184, missed measured ordered moments by 0.3 μB on average, and gave an order to 10 of 11 that really have none. Its competing phases and elements may have used one too. Put on one zero, their energies agreed within 0.13 meV per atom in nine of ten, but about one magnetic run in fifty ended in another state."}, "notes": ["The moments are spins alone, and a site's is that within a sphere whose radius is about 0.4 of its atom's shortest bond.", "A label such as V1 counts that element's sites, in the structure's order.", "r²SCAN binds monovalent Cu in oxides too weakly against divalent Cu and the metal, by about 0.1 eV for each Cu atom in our test against measurement. So it makes Cu₂O unstable against CuO and Cu, though the real one is stable.", "In our tests on oxides, the gap in r²SCAN with a U missed measured ones by 0.5 eV on average, and was about as often too wide as too narrow."], "caution": "Some of these results are doubtful; see the notes after them.", "structure": {"cell": {"a": 9.846, "b": 8.798, "c": 5.788, "beta": 110.06}, "sites": [["Cu", "2a", 0, 0.0016, 0], ["Cr", "2b", 0, 0.1724, 0.5], ["V", "4c", 0.1987, 0.5019, 0.4851], ["V", "4c", 0.208, 0.6852, 0.0015], ["O", "4c", 0.1083, 0.1688, 0.8624], ["O", "4c", 0.1198, 0.0089, 0.4262], ["O", "4c", 0.1302, 0.5874, 0.195], ["O", "4c", 0.1377, 0.323, 0.4676], ["O", "4c", 0.1474, 0.6077, 0.6985], ["O", "4c", 0.1561, 0.8627, 0.9869]], "relaxed_in": "r²SCAN+U (U = 1 eV on Cr and 1 eV on V)", "starting_structure": "a calculated one from the Alexandria database"}, "values": {"magnetic_order": "ferromagnetic", "kind_of_order_is_decided_in_this_method": false, "net_moment_μB_per_formula_unit": 3.0, "magnetisation_T": 0.15, "site_moments_μB": {"Cu": -0.05, "Cr": 2.37, "V1": 0.06, "V2": 0.04}, "list_of_orders": [{"order": "parallel spins", "energy_meV_per_magnetic_atom": 0}, {"order": "spins opposed in none of the Cr–Cr pairs at 5.79 Å and all at 6.60 Å", "energy_meV_per_magnetic_atom": 0.2}, {"order": "spins opposed in none of the Cr–Cr pairs at 5.79 Å and half at 6.60 Å", "energy_meV_per_magnetic_atom": 0.4}, {"order": "spins opposed in all of the Cr–Cr pairs at 5.79 Å and all at 6.60 Å", "energy_meV_per_magnetic_atom": 0.9}]}, "ground_state": {"method": "r²SCAN+U", "program": "dft", "energy_above_hull_meV_per_atom": 25}, "notes_on_the_results": {"notes": ["By their coarse meshes of k-points, the list's energies can be several meV off.", "The magnetic order is undecided, since the lowest states are too close to rank with confidence. One of them has opposed spins and no net moment, and the values are for another.", "This is the lowest state found from seven collinear starts. The list's distances and energies, per Cr, are from rougher runs with fewer k-points, on the structure relaxed from parallel spins. With the full k-points, and relaxed only where that promised a gain, the best other state lies 0.2 meV per Cr higher. The gap depends on the order: in r²SCAN+U and on the same k-points, another state, with opposed spins and no net moment, has a gap that is 0.11 eV wider. The list leaves out further states, from +1.0 up."]}}